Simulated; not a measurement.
{"formula": "Sr3NiIrO6", "space_group": "R-3c", "property": "band gap and magnetic moments under pressure", "method": {"name": "r²SCAN+U (U = 2.4 eV on Ni), from cells of slightly less and more volume with the shape and atoms relaxed, at 0 K", "program": "dft", "known_error": "In our tests of r²SCAN on nine mostly stiff crystals without moments, the gap's dE/d ln V was on average 1.0 eV from the measured one and its dE/dP 7 meV per GPa, though a soft crystal's error per GPa can be many times that, and those tests say nothing of a magnet's slopes."}, "notes": ["The remaining notes are on the crystal's structure and ground state.", "The ground state's two gaps alone don't show whether spin–orbit coupling has inverted the bands.", "The magnetic orders were compared without spin–orbit coupling, which is strong on Ir, and can change which is lowest.", "r²SCAN+U can choose the wrong magnetic order, or give one to a crystal that really has none."], "caution": "Some of these results are doubtful; see the notes after them.", "structure": {"cell": {"a": 9.587, "c": 11.201}, "sites": [["Sr", "18e", 0.3641, 0, 0.25], ["Ni", "6a", 0, 0, 0.25], ["Ir", "6b", 0, 0, 0], ["O", "36f", 0.0247, 0.1734, 0.3856]], "relaxed_in": "r²SCAN+U (U = 2.4 eV on Ni)", "starting_structure": "a calculated one from the Materials Project"}, "values": {"gap_slope_with_pressure_meV_per_GPa": -9.2, "gap_slope_with_log_volume_eV": 1.11, "least_direct_gap_slope_with_log_volume_eV": 0.93, "log_moment_slope_with_log_volume": 0.21, "hydrostatic_bulk_modulus_GPa": 120}, "ground_state": {"method": "r²SCAN+U", "program": "dft", "energy_above_hull_meV_per_atom": 10, "band_gap_eV": 0.1, "band_gap_with_spin_orbit_eV": 0.17, "magnetic_order": "ferrimagnetic"}, "notes_on_the_results": {"notes": ["With 1% less and more volume (steps of 0.01 in ln V), and the shape and atoms relaxed, in the same magnetic order, the pressure changes by +1.23 and −1.18 GPa, which is a bulk modulus of 120 GPa. Each 1% of volume changes a by 0.35% and c by 0.30%.", "The r²SCAN+U gap changes by −11 meV when squeezed and by +11 meV when stretched, so dE/d ln V is 1.11 eV and dE/dP is −9.2 meV per GPa.", "The least direct gap changes by −10 meV when squeezed and by +9 meV when stretched, so its dE/d ln V is 0.93 eV and its dE/dP is −7.8 meV per GPa.", "The integral of the spin density's size, which is 0.25 μB per atom, changes by −0.22% when squeezed and by +0.21% when stretched, so d ln m/d ln V is 0.21. The net moment doesn't change.", "A slope of under 1 eV in the volume is within the method's error, so even its sign is unsure.", "Spin–orbit coupling may invert the bands, and these values, which leave it out, could then be far off.", "The remaining notes are on the crystal's structure and ground state.", "A distortion to a lower symmetry strains the crystal by up to 1.0% and shifts atoms by up to 0.06 Å, which is averaged out in the structure that is given.", "The crystal has moments on Ir, which has no U, and in our tests on such compounds so narrow a gap in r²SCAN+U was typically a seventh of HSE06's."]}, "run_times": {"this_property": ["r²SCAN+U relaxation in a fixed cell, 7 runs (44 atoms, 72 k-points, spin-polarised): from 63 s (1 step) to 3.2 min (6 steps) on 16 vCPUs (AMD EPYC), summing to 17 min.", "r²SCAN+U single point, 3 runs (22 atoms, spin-polarised): from 39 s to 43 s (both of those: 320 k-points) on 16 vCPUs, summing to 2.0 min.", "r²SCAN+U single point with band energies, 3 runs (22 atoms, spin-polarised): from 51 s (128 k-points, bands at 116 k-points) to 68 s (320 k-points, bands at 117 k-points) on 16 vCPUs (AMD EPYC), summing to 3.1 min.", "Together these used 5.8 vCPU-hours."]}}